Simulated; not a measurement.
{"formula": "LaNi2Si", "space_group": "R-3m", "property": "pair of antisites", "of": {"defect": "Ni and Si on each other's sites", "charge": 0}, "method": {"name": "r²SCAN supercell, relaxed in a fixed cell", "program": "dft", "known_error": "It wasn't checked against measurement; in our tests larger cells changed it by up to 0.52 eV, and may change it by more where the two atoms aren't neighbours or leave their sites."}, "notes": ["Two nearby atoms of unlike elements, from among La, Ni and Si, were exchanged in a supercell of 48 atoms that repeats every 9.7 Å, and all atoms were relaxed in the fixed cell."], "values": {"energy_to_exchange_two_nearby_atoms_eV": 1.51}, "structure": {"cell": {"a": 3.985, "c": 15.147}, "sites": [["La", "3a", 0, 0, 0], ["Ni", "6c", 0, 0, 0.1977], ["Si", "3b", 0, 0, 0.5]], "relaxed_in": "r²SCAN", "starting_structure": "a measured one from the Crystallography Open Database"}, "ground_state": {"method": "r²SCAN", "program": "dft", "energy_above_hull_meV_per_atom": 0, "magnetic_order": "none"}, "notes_on_the_results": {"notes": ["The cheapest pair that stays exchanged is Ni–Si (2.35 Å), whose exchange takes 1.51 eV.", "The mean distance to the atoms that were nearest to each site goes from 2.42 to 2.43 Å with Si on Ni's site (4 Ni and 2 Si, which end at 2.27 to 2.51 Å) and from 2.35 to 2.35 Å with Ni on Si's site (1 Si and 5 Ni).", "A learned potential (PET-OMat) gave DFT its first guess, and found no other low minimum by pushing the atoms around this pair, leaving aside any in which it goes back. La–Ni (3.08 Å) doesn't count, since on relaxing one of the two atoms goes back to its own site. Further pairs were relaxed only with that potential, which puts La–Si (3.42 Å) and La–Ni (2.99 Å) higher, though it can misrank them."]}, "run_times": {"this_property": ["The learned potential PET-OMat, relaxations of a supercell with an antisite pair (48 atoms, 4 defect positions): 44 s on 16 vCPUs (AMD EPYC).", "r²SCAN relaxation in a fixed cell, 3 runs (48 atoms, 3×3×3 k-mesh): from 68 s (4 steps) to 4.7 min (20 steps) on 16 vCPUs (AMD EPYC), summing to 7.0 min.", "r²SCAN single point, 6 runs: from 22 s (4 atoms, 2,160 k-points) to 3.6 min (48 atoms, 180 k-points) on 16 vCPUs (AMD EPYC), summing to 13 min.", "r²SCAN single point (4 atoms, 324 k-points): 11 s on 4 vCPUs (AMD EPYC).", "Together these used 5.5 vCPU-hours.", "Its runs, timed or not, include those on the perfect crystal."]}}